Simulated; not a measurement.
{"formula": "SrAu2SnS4", "space_group": "I222", "property": "Seebeck coefficient against doping and temperature", "of": {"carriers": "electrons"}, "method": {"name": "Boltzmann equation at a constant relaxation time, on r²SCAN's bands with spin–orbit coupling and without rVV10", "program": "The DFT code and BoltzTraP2 26.3.1", "known_error": "In our only tests with gaps over 1 eV in r²SCAN, on three oxides and TiCoSb, whose gaps reach 2.2 eV, it fell short of all 14 measured coefficients, typically by a third."}, "notes": ["BoltzTraP2 interpolated the bands from 130 k-points that symmetry leaves distinct, and misses further points near the edges by about 1 meV.", "Each mass is that of one parabolic band with as many electrons and the same conductivity or Seebeck coefficient.", "The values without an axis are for grains of all orientations side by side.", "While one sign of carrier conducts, the coefficient depends on how the relaxation time changes with energy, and not on its length. The second set of values has scattering in proportion to the density of states, which in doped crystals missed measurements by more, nearly always falling short, and sometimes had the wrong sign.", "The highest power factor is sought among the dopings of 10¹⁷ to 10²¹ per cm³ that give the coefficient the carriers' own sign, and leave the Fermi level within 0.5 eV of the gap.", "Doping only moves the Fermi level in the static crystal's bands, which is crude at 10²¹ per cm³. Phonon drag and polarons are left out, and whether the crystal can be so doped or so heated isn't calculated."], "caution": "The crystal's structure or ground state is in some doubt; see the notes after the results.", "values": {"net_doping_per_cm3": [1e+18, 1e+19, 1e+20, 1e+21], "seebeck_coefficient_microvolt_per_K": {"300 K": [-386, -196, -59, -35], "600 K": [-476, -281, -112, -52], "900 K": [-529, -342, -165, -68]}, "seebeck_coefficient_with_scattering_by_density_of_states_microvolt_per_K": {"300 K": [-337, -152, -26, 72], "600 K": [-420, -226, -58, 65], "900 K": [-468, -277, -95, 45]}, "seebeck_coefficient_by_axis_microvolt_per_K": {"a": {"300 K": [-390, -199, -61, -38], "600 K": [-479, -284, -114, -53], "900 K": [-538, -345, -167, -69]}, "b": {"300 K": [-384, -195, -58, -23], "600 K": [-474, -279, -111, -38], "900 K": [-526, -339, -161, -53]}, "c": {"300 K": [-383, -193, -57, -46], "600 K": [-472, -278, -111, -68], "900 K": [-518, -342, -167, -86]}}, "conductivity_over_relaxation_time_1e18_per_ohm_m_s": {"300 K": [0.064, 0.63, 5.5, 22], "600 K": [0.058, 0.58, 5.0, 20], "900 K": [0.048, 0.47, 4.0, 17]}, "conductivity_over_relaxation_time_by_axis_1e18_per_ohm_m_s": {"a": {"300 K": [0.078, 0.79, 7.2, 28], "600 K": [0.074, 0.73, 6.5, 26], "900 K": [0.062, 0.61, 5.3, 22]}, "b": {"300 K": [0.068, 0.67, 5.7, 22], "600 K": [0.061, 0.6, 5.2, 19], "900 K": [0.05, 0.49, 4.1, 16]}, "c": {"300 K": [0.045, 0.44, 3.7, 15], "600 K": [0.04, 0.39, 3.3, 14], "900 K": [0.033, 0.32, 2.7, 12]}}, "undoped_seebeck_coefficient_microvolt_per_K": {"600 K": -150, "900 K": -54}, "undoped_seebeck_coefficient_with_scattering_by_density_of_states_microvolt_per_K": {"600 K": -466, "900 K": -271}, "undoped_seebeck_coefficient_by_axis_microvolt_per_K": {"a": {"600 K": -644, "900 K": -409}, "b": {"600 K": -164, "900 K": -72}, "c": {"600 K": 289, "900 K": 264}}, "undoped_conductivity_over_relaxation_time_1e18_per_ohm_m_s": {"600 K": 0.00015, "900 K": 0.0072}, "undoped_conductivity_over_relaxation_time_by_axis_1e18_per_ohm_m_s": {"a": {"600 K": 0.00013, "900 K": 0.0066}, "b": {"600 K": 0.00015, "900 K": 0.0074}, "c": {"600 K": 0.00016, "900 K": 0.0078}}, "undoped_carriers_of_each_sign_per_cm3": {"600 K": 1500000000000000.0, "900 K": 8.3e+16}, "fermi_level_above_the_conduction_band_bottom_eV": {"300 K": [-0.05, 0.02, 0.17, 0.47], "600 K": [-0.16, -0.03, 0.14, 0.43], "900 K": [-0.3, -0.12, 0.1, 0.38]}, "conductivity_mass_in_electron_masses": {"300 K": [0.44, 0.45, 0.51, 1.3], "600 K": [0.48, 0.49, 0.56, 1.4], "900 K": [0.59, 0.6, 0.7, 1.7]}, "seebeck_mass_in_electron_masses": {"300 K": [0.43, 0.43, 0.43, 1.2], "600 K": [0.44, 0.44, 0.45, 0.87], "900 K": [0.47, 0.47, 0.5, 0.77]}, "highest_power_factor_over_relaxation_time_1e10_W_per_m_K2_s": {"300 K": 2.7, "600 K": 6.6, "900 K": 11}, "doping_at_that_power_factor_per_cm3": {"300 K": 2e+19, "600 K": 6e+19, "900 K": 1e+20}, "seebeck_coefficient_at_that_power_factor_microvolt_per_K": {"300 K": -138, "600 K": -148, "900 K": -150}, "gap_of_these_bands_eV": 1.03}, "structure": {"cell": {"a": 6.514, "b": 7.61, "c": 8.038}, "sites": [["Sr", "2a", 0, 0, 0], ["Au", "4h", 0.5, 0.3048, 0], ["Sn", "2d", 0, 0.5, 0], ["S", "8k", 0.212, 0.3086, 0.83]], "relaxed_in": "r²SCAN+rVV10", "starting_structure": "a calculated one, made by putting other elements into a structure from the Materials Project or the Crystallography Open Database and relaxing it with the learned potential PET-OMat"}, "ground_state": {"method": "r²SCAN+rVV10", "program": "dft", "energy_above_hull_meV_per_atom": 57, "magnetic_order": "none"}, "notes_on_the_results": {"notes": ["The bands have a gap of 1.03 eV, against a gap of 1.09 eV without spin–orbit coupling.", "Within 0.3 eV of their bottom, the conduction bands have minima at Γ (one valley).", "The undoped values hang on the gap, and the coefficient above all on the assumption that electrons and holes have the same relaxation time. At 600 and 900 K they hold only for a perfect crystal, since a real one's defects can outnumber so few carriers. At 300 K the gap is too wide for the sums to give them.", "The remaining notes are on the crystal's structure and ground state.", "At its size, the gap in r²SCAN+rVV10 is typically 20 to 40% too narrow, by our tests, and can be under half the real one."]}, "run_times": {"this_property": ["r²SCAN single point, 2 runs (8 atoms): 9 s (45 k-points) and 17 s (192 k-points) on 4 vCPUs (AMD EPYC).", "r²SCAN single point with band energies, 2 runs (8 atoms, 45 k-points): 8 s (bands at 8 k-points) and 20 s (bands at 51 k-points) on 4 vCPUs (AMD EPYC).", "r²SCAN+SOC single point with band energies, 3 runs (8 atoms, 45 k-points): from 13 s (bands at 38 k-points) to 26 s (bands at 86 k-points) on 16 vCPUs (Intel Xeon), summing to 55 s.", "BoltzTraP2, band interpolation and Boltzmann transport (8 atoms, 8 bands, 130 irreducible k-points): 5 s on 4 vCPUs (Intel Xeon).", "BoltzTraP2, band interpolation and search for valleys (8 atoms, 8 bands, 130 irreducible k-points): 2 s on 4 vCPUs (Intel Xeon).", "Together these used 19 vCPU-minutes."]}}